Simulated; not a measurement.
{"formula": "MgZnSi2O6", "space_group": "Pbca", "property": "relaxed structure and formation energy", "method": {"name": "r²SCAN", "program": "dft", "known_error": "On oxides and halides in our tests, it missed measured formation enthalpies by 0.07 eV per atom and volumes by 1% on average. Its competing phases and elements may have used any of our builds. Put on one zero, their energies agreed within 0.13 meV per atom in nine of ten, but about one magnetic run in fifty ended in another state."}, "notes": ["The hull is built from a list of measured and predicted phases of these elements, in the same method. Most of those were relaxed by a learned potential and then loosely by DFT, which in a few left the potential's cell as it was.", "A label such as Si1 counts that element's sites, in the structure's order.", "The formation energy is relative to hcp Mg, hcp Zn, diamond Si and O₂ molecules.", "Our list of phases has no other structure of this formula, so none was compared.", "The gap in r²SCAN is typically 20 to 30% too narrow, by our tests."], "structure": {"cell": {"a": 5.269, "b": 18.148, "c": 9.032}, "sites": [["Mg", "8c", 0.1024, 0.1247, 0.1504], ["Zn", "8c", 0.1054, 0.1251, 0.4933], ["Si", "8c", 0.0797, 0.7251, 0.6624], ["Si", "8c", 0.2221, 0.027, 0.8347], ["O", "8c", 0.0755, 0.6856, 0.1673], ["O", "8c", 0.0907, 0.6879, 0.5007], ["O", "8c", 0.0679, 0.5523, 0.7097], ["O", "8c", 0.1598, 0.1948, 0.7412], ["O", "8c", 0.2021, 0.5677, 0.9868], ["O", "8c", 0.2206, 0.5628, 0.3356]], "relaxed_in": "r²SCAN", "before_relaxation": {"source": "a calculated one from the Open Quantum Materials Database", "space_group": "Pbca", "cell": {"a": 5.215, "b": 18.175, "c": 8.897}, "sites": [["Mg", "8c", 0.119, 0.1243, 0.1541], ["Zn", "8c", 0.1243, 0.1241, 0.5051], ["Si", "8c", 0.064, 0.7266, 0.6598], ["Si", "8c", 0.2089, 0.0272, 0.8355], ["O", "8c", 0.0553, 0.6841, 0.1664], ["O", "8c", 0.0647, 0.6899, 0.4951], ["O", "8c", 0.0919, 0.5533, 0.6988], ["O", "8c", 0.1647, 0.1941, 0.7315], ["O", "8c", 0.195, 0.5673, 0.9869], ["O", "8c", 0.2072, 0.5626, 0.3354]]}}, "values": {"formation_energy_eV_per_atom": -2.774, "energy_above_hull_meV_per_atom": 6, "cohesive_energy_eV_per_atom": 5.73, "band_gap_eV": 4.67, "gap_is_direct": true, "least_direct_gap_eV": 4.67, "density_g_per_cm3": 3.72, "volume_Å3_per_atom": 10.8, "magnetic_order": "none", "dimensions_of_bonding": 3, "is_polar": false, "nearest_neighbours_Å": {"Si–O": 1.61, "Zn–O": 1.93, "Mg–O": 2.03}, "neighbours": {"Mg": "6 O at 2.03 to 2.22 Å [MgO₆ octahedron, angles 82 to 101°]", "Zn": "5 O (4 at 1.93 to 2.05 and 1 at 2.59 Å) [1 more O at 2.92 Å]", "Si1 and Si2": "4 O at 1.61 to 1.65 Å [SiO₄ tetrahedron, angles 103 to 117°]", "O1 and O6": "1 Si at 1.62 to 1.63 Å, 2 Mg at 2.03 to 2.22 Å and 1 Zn at 2.04 to 2.05 Å", "O2 and O5": "1 Si at 1.61 Å, 1 Zn at 1.93 to 1.97 Å and 1 Mg at 2.05 to 2.08 Å", "O3": "2 Si at 1.65 Å (136° apart)", "O4": "2 Si at 1.63 and 1.64 Å (140° apart) and 1 Zn at 2.59 Å"}, "shortest_distances_of_other_pairs_Å": {"Zn–Si": 2.89, "Mg–Zn": 2.92, "Si–Si": 3.05, "Mg–Mg": 3.19, "Mg–Si": 3.2}, "lowest_mixture_of_other_formulas": [{"formula": "MgSiO3", "space_group": "P2_1/c", "share_of_atoms": 0.5, "formation_energy_eV_per_atom": -3.069, "structure_is_from": "the Materials Project"}, {"formula": "Zn2SiO4", "space_group": "R-3", "share_of_atoms": 0.35, "formation_energy_eV_per_atom": -2.263, "structure_is_from": "the Materials Project"}, {"formula": "SiO2", "space_group": "P3_221", "share_of_atoms": 0.15, "formation_energy_eV_per_atom": -3.021, "structure_is_from": "the Materials Project"}], "energy_above_that_mixture_meV_per_atom": 6}, "notes_on_the_results": {"notes": ["DFT reaches this structure both by itself and after a learned potential has taken the relaxation's first steps. No distortion of lower symmetry was looked for, except any that an order of spins or orbitals brings, so the crystal may be unstable against one.", "Through its 6 O, Mg shares edges with 2 Mg and 3 Zn, and corners with 6 Si. Through its 5 O, Zn shares edges with 3 Mg and 1 Si, and corners with 4 Si. Through its 4 O, Si1 shares an edge with 1 Zn, and corners with 3 Mg, 2 Zn and 2 Si (Si–O–Si 140°). Through its 4 O, Si2 shares corners with 3 Mg, 2 Zn and 2 Si (Si–O–Si 136°).", "No moments survive from a start with parallel spins.", "The band gap is direct, at Γ."]}, "run_times": {"relaxation_and_ground_state": ["The learned potential PET-MAD, first guess at the structure, which DFT may not use (80 atoms): 20 s on 4 vCPUs (Intel Xeon).", "r²SCAN single point, 3 runs (80 atoms): from 25 s (12 k-points, spin-polarised) to 31 s (40 k-points) on 16 vCPUs (Intel Xeon), summing to 83 s.", "r²SCAN relaxation, 2 runs (80 atoms): 24 s (12 k-points, 5 steps) and 25 s (8 k-points, 6 steps) on 16 vCPUs (Intel Xeon).", "r²SCAN single point with band energies, 2 runs (80 atoms, 12 k-points): 21 s (bands at 4 k-points) and 35 s (bands at 22 k-points) on 16 vCPUs (Intel Xeon).", "Together these used 51 vCPU-minutes."]}}